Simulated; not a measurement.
{"formula": "La2RuGa6", "space_group": "Fm-3m", "property": "Bader charges", "method": {"name": "r²SCAN, with Bader's analysis of the density", "program": "our DFT code", "known_error": "In our tests on over 100 crystals, our DFT code's and VASP's mean charges of an element differed by 0.01 e in the median, and by about 0.3 e at most, in perchlorates, where our DFT code's match a calculation with all the electrons."}, "notes": ["A Bader charge is not an oxidation state: in a salt it's usually smaller, and in an alloy it also counts how the atoms share the space.", "Our own script averages the atoms' charges, and gives any maximum of the density on a bond between two like atoms of a non-metal or metalloid to those atoms.", "Electrons between the atoms, as in an electride, count as an atom's unless the density has a maximum there."], "values": {"mean_charges_e": {"La": 1.39, "Ru": -0.69, "Ga": -0.35}, "mean_basin_volumes_Å3": {"La": 21.9, "Ru": 21.2, "Ga": 19.1}}, "structure": {"cell": {"a": 8.955}, "sites": [["La", "8c", 0.25, 0.25, 0.25], ["Ru", "4a", 0, 0, 0], ["Ga", "24e", 0.2847, 0, 0]], "relaxed_in": "r²SCAN", "starting_structure": "a calculated one from the Alexandria database"}, "ground_state": {"method": "r²SCAN", "program": "our DFT code", "energy_above_hull_meV_per_atom": 39, "magnetic_order": "none"}, "run_times": {"this_property": ["Our DFT code, r²SCAN single point with Bader charges (9 atoms, 8×8×8 k-mesh): 17 s on 4 vCPUs (AMD EPYC)."]}}